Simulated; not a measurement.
{"formula": "Rb3La3NpO8", "space_group": "R-3m", "property": "relaxed structure and formation energy", "method": {"name": "r²SCAN", "program": "dft", "known_error": "On compounds of Pa to Cm in our tests, with or without rVV10, it missed over 50 measured formation enthalpies by 0.07 to 0.08 eV per atom and 147 volumes by 2.2% on average."}, "notes": ["A learned potential took the relaxation's first steps, and DFT finished it. No distortion of lower symmetry was looked for, except any that an order of spins or orbitals brings, so the crystal may be unstable against one.", "The values with spin–orbit coupling rest on a further run, with no atom moved and the spins started along c. All the others leave it out. With Pa to Cm we haven't tested the coupling's effect on the formation energy against measurement, and it can differ much between functionals and between programs.", "The hull is built from a list of measured and predicted phases of these elements, in the same method. Most of those were relaxed by a learned potential and then loosely by DFT, which in a few left the potential's cell as it was.", "In our tests the cohesive energies of Th to Cm missed by up to 1 eV per atom.", "A label such as O1 counts that element's sites, in the structure's order.", "The formation energy is relative to bcc Rb, double hcp La, α-Np and O₂ molecules.", "Our list of phases has no other structure of this formula, so none was compared.", "A partly filled 5f shell has several states in r²SCAN, and a calculation can end in one that is up to 0.1 eV per atom above the lowest, with another gap and another ranking of the magnetic orders.", "The moments on neptunium are the spins alone, without the orbital moment, which opposes the spin and is usually as large or larger. The real moments on neptunium, and their order, may be quite different, or they may vanish.", "Neptunium has no stable isotope, so this crystal is radioactive.", "With spin–orbit coupling a gap in r²SCAN is usually too narrow, so it needn't be nearer the real one than the gap without.", "r²SCAN can choose the wrong magnetic order, or give one to a crystal that really has none."], "caution": "Some of these results are doubtful; see the notes after them.", "values": {"formation_energy_eV_per_atom": -2.971, "energy_above_hull_meV_per_atom": 28, "cohesive_energy_eV_per_atom": 5.71, "band_gap_eV": 1.32, "gap_is_direct": true, "least_direct_gap_eV": 1.32, "density_g_per_cm3": 5.56, "volume_Å3_per_atom": 20.67, "magnetic_order": "ferromagnetic", "kind_of_order_is_decided_in_this_method": false, "net_moment_μB_per_formula_unit": 3.0, "formation_energy_with_spin_orbit_eV_per_atom": -2.973, "band_gap_with_spin_orbit_eV": 1.14, "dimensions_of_bonding": 3, "is_polar": false, "nearest_neighbours_Å": {"Np–O": 2.27, "La–O": 2.43, "Rb–O": 3.0}, "neighbours": {"Rb": "6 O (4 at 3.00 and 2 at 3.01 Å)", "La": "6 O (2 at 2.43 and 4 at 2.47 Å) [LaO₆ octahedron, angles 74 to 106°]", "Np": "6 O at 2.27 Å [NpO₆ octahedron, angles 82 to 98°]", "O1": "3 La at 2.43 Å and 3 Rb at 3.01 Å", "O2": "1 Np at 2.27 Å, 2 La at 2.47 Å and 2 Rb at 3.00 Å"}, "shortest_distances_of_other_pairs_Å": {"Rb–Rb": 3.69, "La–La": 3.69, "La–Np": 3.69, "Rb–La": 3.92, "Rb–Np": 3.92}, "lowest_mixture_of_other_formulas": [{"formula": "RbLaO2", "space_group": "R-3m", "share_of_atoms": 0.8, "formation_energy_eV_per_atom": -2.827, "structure_is_from": "the Materials Project"}, {"formula": "NpO2", "space_group": "Fm-3m", "share_of_atoms": 0.2, "formation_energy_eV_per_atom": -3.689, "structure_is_from": "the Materials Project"}], "energy_above_that_mixture_meV_per_atom": 28}, "structure": {"cell": {"a": 7.374, "c": 19.748}, "sites": [["Rb", "9d", 0.5, 0, 0.5], ["La", "9e", 0.5, 0, 0], ["Np", "3a", 0, 0, 0], ["O", "6c", 0, 0, 0.2742], ["O", "18h", 0.1546, 0.8454, 0.0563]], "relaxed_in": "r²SCAN", "before_relaxation": {"source": "a calculated one from the Alexandria database", "space_group": "R-3m", "cell": {"a": 7.394, "c": 19.936}, "sites": [["Rb", "9d", 0.5, 0, 0.5], ["La", "9e", 0.5, 0, 0], ["Np", "3a", 0, 0, 0], ["O", "6c", 0, 0, 0.2749], ["O", "18h", 0.1542, 0.8458, 0.0556]]}}, "notes_on_the_results": {"notes": ["Another state ties with parallel spins, which are shown by convention.", "Through its 6 O, La shares edges with 4 La and 2 Np. Through its 6 O, Np shares edges with 6 La. That count leaves out Rb.", "The magnetic order is undecided, since the lowest states are too close to rank with confidence. The spins lie 7.4 Å or more apart and hardly couple, so they would be paramagnetic at all but the lowest temperatures.", "The gap depends on the order: in r²SCAN and on the same k-points, another state, with opposed spins and no net moment, has a gap that is 0.06 eV wider.", "The band gap is direct, at the zone-boundary point k = (0.5, 0, 0.5). Both edges of the gap belong to the majority spin. r²SCAN puts the filled 5f levels of neptunium too high and the empty ones too low, so the real gap may be much wider than r²SCAN's, as it was by 1.5 to 2 eV in our tests of three dioxides. Here k is in the reciprocal axes of the conventional cell."]}, "run_times": {"relaxation_and_ground_state": ["The learned potential PET-OMat, first guess at the structure, which DFT may not use (15 atoms): 11 s on 4 vCPUs (AMD EPYC).", "r²SCAN single point, 8 runs: from 9 s (15 atoms, 3×3×3 k-mesh, light settings) to 77 s (15 atoms, 128 k-points, spin-polarised) on 4 vCPUs (Intel Xeon), summing to 5.7 min.", "r²SCAN single point, 3 runs (30 atoms, spin-polarised): from 34 s (32 k-points, light settings) to 75 s (64 k-points) on 16 vCPUs (Intel Xeon), summing to 2.4 min.", "r²SCAN relaxation (15 atoms, 50 k-points, spin-polarised, 6 steps): 63 s on 16 vCPUs (Intel Xeon).", "r²SCAN single point with band energies, 2 runs (15 atoms, 128 k-points, spin-polarised): 11 s (bands at 33 k-points) and 26 s (bands at 20 k-points) on 16 vCPUs.", "r²SCAN single point with band energies (15 atoms, 25 k-points, bands at 14 k-points, spin-polarised): 41 s on 4 vCPUs (Intel Xeon).", "r²SCAN+SOC single point with band energies, 2 runs (15 atoms, 25 k-points): 66 s (bands at 14 k-points) and 3.0 min (with a search for the band edges over many further k-points) on 16 vCPUs (Intel Xeon).", "Together these used 2.6 vCPU-hours."]}}